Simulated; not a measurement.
{"formula": "Nd(NO3)3·6H2O", "space_group": "P-1", "property": "relaxed structure and formation energy", "method": {"name": "r²SCAN+rVV10", "program": "our DFT code", "known_error": "On molecular and organic crystals with hydrogen in our tests, none with a Hubbard U, it put 14 formation energies 0.1 eV per atom below their measured enthalpies, and made volumes 5% too small, on average. Its competing phases and elements may have used any of our builds. Put on one zero, their energies agreed within 0.13 meV per atom in nine of ten, but about one magnetic run in fifty ended in another state."}, "notes": ["DFT took every step of the relaxation. No distortion of lower symmetry was looked for, except any that an order of spins or orbitals brings, so the crystal may be unstable against one.", "The hull is built from a list of measured and predicted phases of these elements, in the same method. Most of those were relaxed by a learned potential and then loosely by DFT, which in a few left the potential's cell as it was.", "The formation energy leaves out zero-point energy, which matters with so much hydrogen.", "A label such as N1 counts that element's sites, in the structure's order.", "The relaxed crystal is itself among the listed phases, one from the Materials Project.", "Nd is calculated as trivalent, with its 4f electrons held in the core, so their moment and levels are left out. Its PAW file is pslibrary's, regenerated with an added f projector that was set by agreement with VASP.", "Holding 4f in the core leaves false steps in formation energy from one lanthanide to the next. In our tests against measurement, and relative to La₂O₃, the sesquioxides in plain r²SCAN are bound too weakly by 0.4 eV for each Pr, 0.25 for Nd and 0.1 for Sm, and too strongly by up to 0.1 for Tb to Er and 0.2 for Tm. Gd's and Lu's, with 4f in the valence, are 0.15 and 0.2 too weak on that scale. The steps are smaller in alloys. The energy above the hull mostly cancels these steps. A frozen 4f shell overstates the lanthanides' contraction. In our r²SCAN tests against measured cells, insulators' volumes were typically 2% too large with Pr or Nd and 1 to 2% too small with Dy to Tm, against 0.5% too large with Y, La or Lu.", "The gap in r²SCAN+rVV10 is usually too narrow, but the 4f levels that are left out, above all Pr's and Tb's, can really lie inside a wide gap, and make the real one narrower still."], "caution": "Some of these results are doubtful; see the notes after them.", "structure": {"cell": {"a": 6.556, "b": 8.952, "c": 11.543, "alpha": 69.16, "beta": 88.23, "gamma": 70.55}, "sites": [["N", "2i", 0.0735, 0.1667, 0.1748], ["N", "2i", 0.0653, 0.1635, 0.5059], ["N", "2i", 0.1804, 0.2689, 0.8151], ["H", "2i", 0.2016, 0.5342, 0.4908], ["H", "2i", 0.2196, 0.5302, 0.9843], ["H", "2i", 0.2409, 0.8409, 0.9376], ["H", "2i", 0.4572, 0.8706, 0.2993], ["H", "2i", 0.3016, 0.749, 0.7124], ["H", "2i", 0.3944, 0.3595, 0.527], ["H", "2i", 0.3667, 0.8937, 0.6131], ["H", "2i", 0.382, 0.6792, 0.133], ["H", "2i", 0.3951, 0.6628, 0.2746], ["H", "2i", 0.2748, 0.8329, 0.3814], ["H", "2i", 0.4208, 0.8969, 0.9728], ["H", "2i", 0.4132, 0.3563, 0.0444], ["Nd", "2i", 0.1956, 0.4034, 0.2742], ["O", "2i", 0.0039, 0.0728, 0.5976], ["O", "2i", 0.0311, 0.0739, 0.1302], ["O", "2i", 0.0641, 0.6933, 0.565], ["O", "2i", 0.0732, 0.6966, 0.8239], ["O", "2i", 0.0895, 0.3399, 0.8894], ["O", "2i", 0.1018, 0.3401, 0.7023], ["O", "2i", 0.2606, 0.1336, 0.2216], ["O", "2i", 0.2577, 0.1161, 0.4791], ["O", "2i", 0.2842, 0.4479, 0.4587], ["O", "2i", 0.2993, 0.4472, 0.0629], ["O", "2i", 0.3402, 0.1372, 0.8502], ["O", "2i", 0.3878, 0.6018, 0.2195], ["O", "2i", 0.3846, 0.7968, 0.9836], ["O", "2i", 0.419, 0.7792, 0.3599], ["O", "2i", 0.4237, 0.7781, 0.674]], "relaxed_in": "r²SCAN+rVV10", "before_relaxation": {"source": "a calculated one from the Materials Project", "space_group": "P-1", "cell": {"a": 6.903, "b": 9.167, "c": 11.981, "alpha": 69.76, "beta": 87.71, "gamma": 68.72}, "sites": [["N", "2i", 0.0636, 0.1763, 0.1758], ["N", "2i", 0.073, 0.1703, 0.5021], ["N", "2i", 0.176, 0.2683, 0.8183], ["H", "2i", 0.175, 0.5267, 0.4951], ["H", "2i", 0.2262, 0.5127, 0.9909], ["H", "2i", 0.231, 0.8378, 0.9407], ["H", "2i", 0.2755, 0.8362, 0.3705], ["H", "2i", 0.3208, 0.7181, 0.702], ["H", "2i", 0.3459, 0.3457, 0.5277], ["H", "2i", 0.3552, 0.8846, 0.6297], ["H", "2i", 0.3603, 0.6757, 0.1251], ["H", "2i", 0.3694, 0.6777, 0.2577], ["H", "2i", 0.387, 0.6447, 0.4256], ["H", "2i", 0.3918, 0.8981, 0.9819], ["H", "2i", 0.4257, 0.3447, 0.0482], ["Nd", "2i", 0.1921, 0.4052, 0.2687], ["O", "2i", 0.017, 0.0792, 0.5905], ["O", "2i", 0.0207, 0.087, 0.1309], ["O", "2i", 0.0587, 0.6869, 0.5671], ["O", "2i", 0.0726, 0.6787, 0.8303], ["O", "2i", 0.0803, 0.3422, 0.8893], ["O", "2i", 0.1062, 0.3448, 0.7069], ["O", "2i", 0.2415, 0.1307, 0.2302], ["O", "2i", 0.2601, 0.1266, 0.4763], ["O", "2i", 0.2711, 0.4494, 0.4594], ["O", "2i", 0.3073, 0.4325, 0.067], ["O", "2i", 0.3261, 0.1334, 0.8535], ["O", "2i", 0.3593, 0.6087, 0.2111], ["O", "2i", 0.3687, 0.7968, 0.9868], ["O", "2i", 0.4044, 0.7447, 0.3687], ["O", "2i", 0.4282, 0.7646, 0.6749]]}}, "values": {"formation_energy_eV_per_atom": -1.094, "energy_above_hull_meV_per_atom": 0, "band_gap_eV": 3.87, "gap_is_direct": true, "least_direct_gap_eV": 3.87, "density_g_per_cm3": 2.45, "volume_Å3_per_atom": 9.58, "magnetic_order_without_4f_moments": "none", "dimensions_of_bonding": 0, "is_polar": false, "nearest_neighbours_Å": {"H–O": 0.97, "N–O": 1.22, "Nd–O": 2.4}, "neighbours": {"N1, N2 and N3": "3 O at 1.22 to 1.29 Å", "H1, H2, H3, H7 and H10": "1 O at 0.97 to 0.98 Å, facing 1 O at 1.77 to 1.95 Å (O–H···O 172 to 177°)", "H4, H5 and H11": "1 O at 0.97 Å, facing 1 O at 2.01 to 2.13 Å (O–H···O 127 to 167°)", "H6, H8, H9 and H12": "1 O at 0.98 to 0.99 Å, facing 1 O at 1.64 to 1.71 Å (O–H···O 175 to 177°)", "Nd": "10 O at 2.40 to 2.72 Å", "O1, O2 and O11": "1 N at 1.22 to 1.23 Å", "O3, O4, O5, O6, O7 and O8": "1 N at 1.25 to 1.29 Å and 1 Nd at 2.56 to 2.72 Å", "O9, O10, O12 and O15": "2 H at 0.97 to 0.99 Å (107 to 108° apart) and 1 Nd at 2.40 to 2.44 Å", "O13 and O14": "2 H at 0.97 to 0.98 Å (105 to 106° apart)"}, "shortest_distances_of_other_pairs_Å": {"N–Nd": 2.99}, "lowest_mixture_of_other_formulas": [{"formula": "(H3O)NO3·2H2O", "space_group": "P2_12_12_1", "share_of_atoms": 0.677, "formation_energy_eV_per_atom": -0.889, "structure_is_from": "the Materials Project"}, {"formula": "Nd(NO3)(OH)2", "space_group": "P2_1", "share_of_atoms": 0.218, "formation_energy_eV_per_atom": -1.661, "structure_is_by_analogy": true}, {"formula": "Nd(NO3)3", "space_group": "P2_1/c", "share_of_atoms": 0.105, "formation_energy_eV_per_atom": -1.076, "structure_is_by_analogy": true}], "energy_above_that_mixture_meV_per_atom": -18}, "measured": ["Measured: density 2.26 g/cm³.", "Measured: formation enthalpy -3071.2 kJ/mol for Nd(NO3)3(H2O)6 (hexahydrate).", "Measured: formation enthalpy -728.39 kcal/mol for Nd(NO3)3(H2O)6 (298 K)."], "notes_on_the_results": {"notes": ["Through its 3 O, each N shares an edge with 1 Nd. Through its 10 O, Nd shares edges with 3 N.", "The strongest bonds, judged by their lengths, form separate NdN₃H₈O₁₃ and H₂O groups, and the shortest contact between those is H–O at 1.64 Å. Between atoms other than H it is O–O at 2.63 Å.", "Started from a learned potential's guess instead, DFT ends with 6 of the 62 atoms over 0.15 Å from the places that are given, by up to 0.73 Å for H. That is 14 meV higher for all 62 atoms together, though on another k-mesh.", "The formation energy is relative to N₂ molecules, H₂ molecules, double hcp Nd and O₂ molecules.", "Learned potentials relaxed some other structures of this formula and put them higher, and DFT didn't calculate them, so one may still be lower.", "No moments survive from a start with parallel spins.", "The band gap is direct, at the zone-boundary point k = (0, 0.5, 0). Here k is in the reciprocal axes of the conventional cell."]}, "run_times": {"relaxation_and_ground_state": ["The learned potential PET-OMat, first guess at the structure, which DFT may not use (62 atoms): 28 s on 4 vCPUs (AMD EPYC).", "Our DFT code, r²SCAN+rVV10 single point, 2 runs (62 atoms, 18 k-points, spin-polarised): 19 to 29 s each on 16 vCPUs (Intel Xeon).", "Our DFT code, r²SCAN+rVV10 relaxation, 6 runs (62 atoms): from 11 s (18 k-points, 2 steps) to 76 s (18 k-points, 8 steps) on 16 vCPUs (Intel Xeon), summing to 4.4 min.", "Our DFT code, r²SCAN+rVV10 single point with band energies, 3 runs (62 atoms, 18 k-points): from 23 s (bands at 15 k-points) to 30 s (bands at 109 k-points) on 16 vCPUs, summing to 82 s.", "Together these used 1.8 vCPU-hours."]}}